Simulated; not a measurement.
{"step": "SiHOC(CH3)(CHC(CH3)(O))* → acac* + SiH*", "abbreviations": {"acac": "acetylacetonate, C5H7O2"}, "face": "Ru(10-15)", "about": "Part of a network of reactions for the thermal atomic layer deposition of Ru on itself. The slab was cut from the crystal at rev-vdW-DF2's lattice (a = 2.711, c = 4.276 Å), and is 7.2 Å thick, with its lowest 50% of atoms held. It has narrow (0001) terraces, between steps of both close-packed sorts. In rev-vdW-DF2's tests of this slab with Cl, CO and an adatom, a finer k-mesh than the energies' moved an energy of adsorption by up to 0.01 eV (0.6%), a wider cell (where the site was the same) by 0.01 eV (0.6%), and more held layers by 0.13 eV (7.0%), where the percentages are of those energies' mean size.", "method": "Plane-wave PAW DFT in our DFT code. rev-vdW-DF2 made the structures and vibrations, from starts that learned potentials proposed, and r²SCAN+rVV10, optB88-vdW and RPBE are single points on those structures. optB88-vdW is close kin to rev-vdW-DF2, so their agreement shows little, and RPBE has no dispersion, so it binds large fragments too weakly. A star marks what is adsorbed. Each fragment is alone in its cell on a clean face, where a film that grows is crowded and rough. Energies are electronic, with no zero-point energy unless they say so. The slab is Ru80, with its lowest 40 atoms held, in a cell of 1.35 nm² by 25 Å, with a dipole correction. Its k-mesh is 2×2 shifted for structures and 3×3 for energies, which are extrapolated from a Gaussian smearing of 0.2 eV. Each energy had a search for lower electronic states. rev-vdW-DF2's also tested for a magnet, and the other methods have spin only where it found one. Wavenumbers are with the slab held still, so by the reduced mass the stretch of a bond to one of its atoms is too low, by up to about half where that atom is much the lighter. Reactants and products are each at their lowest found, and apart, from runs that aren't among those timed here. Atoms count as bonded within 1.22 times the sum of their covalent radii plus 0.1 Å, and hollows of different stacking aren't told apart.", "search": "The learned potential PET-MAD began 18 scans and 40 guesses with the bonds half made, and refined the lowest, which it also tried at 24 other places. Another learned potential climbed from 32 copies of the lowest tops. A second search began from a low pose of SiHOC(CH3)(CHC(CH3)(O))* that DFT had relaxed. DFT tried 4 of the lowest paths, and a lower one may exist. Moves between sites and conformers are taken to be faster than the step. One calculator jumped between all these structures, which is the likely cause of any warning on its trajectory's energy.", "known_errors": ["Against 15 barriers of small molecules on Ru, Rh, Ir and NiAl, derived from measurements (three are those of functionals that match molecular beams, one of them RPBE), the mean absolute error was 0.41 eV (46% of the mean size) in rev-vdW-DF2, 0.50 (55%) in r²SCAN+rVV10, 0.35 (39%) in optB88-vdW and 0.16 (18%) in RPBE. On average rev-vdW-DF2 put the 7 from the gas 0.56 eV (77%) too low, the 5 splittings on the surface 0.29 eV (31%) too low and the 3 recombinations 0.28 eV (22%) too high. In rev-vdW-DF2, 29 differences between them of over 0.2 eV (0.87 on average) were 58% off, and 86% had the right sign. So rev-vdW-DF2 missed our pass mark (0.2 eV and 25%, with differences under 50% off and 85% right in sign). RPBE met it. Trends between faces are barely tested. No measured case had a halogen, a precursor or a large ligand, or was on Mo or a silicide.", "A random 162 steps were searched again on PET-MAD alone, about three times as hard and from another seed. In rev-vdW-DF2 its top was over 0.1 eV lower (about 14% of a typical barrier) in 24, and that much higher in 11. Only 10 of the lower ones were converged saddles that lead to the products, and those were at most 0.5 eV lower.", "As a test of the program alone, VASP made r²SCAN+rVV10 single points on the same structures for 1099 steps of smaller fragments without spin. Its barriers differed from our DFT code's by a mean 0.004 eV (0.6% of their mean size), and by at most 0.03."], "outcome": "The top is a saddle that was converged on DFT's forces, with a negative curvature along its mode. DFT relaxations from its two sides gave the structures before and after it. Those could stop at 0.05 eV/Å, so either may be a shelf and no true minimum. The saddle's mode hardly changes the reacting O–Si distance, so it's mainly another motion, such as a turn, a slide or an approach to the slab.", "reaction_energy_eV": {"rev-vdW-DF2": -0.48, "r²SCAN+rVV10": -0.54, "optB88-vdW": -0.52, "RPBE": -0.74, "range": "0.26 eV, 46% of their mean size (0.06 eV without RPBE)", "signs": "agree"}, "in_rev-vdW-DF2": {"apart": {"SiHOC(CH3)(CHC(CH3)(O))*": "C to 1 Ru (×3); O to 1 Ru (×2); Si to 5 Ru; H to 1 Ru", "acac*": "O to 1 Ru (×2); C to 1 Ru (×2)", "SiH*": "Si to 5 Ru; H to 1 Ru"}, "along_the_path": {"before": {"eV_against_the_top_on_the_structures_mesh": -0.01, "parting_O14–Si15_Å": 1.91, "bonded": "C to 1 Ru (×2); O to 2 Ru; C to 2 Ru; O to 1 Ru; Si to 3 Ru"}, "top": {"eV_against_the_top_on_the_structures_mesh": 0.0, "parting_O14–Si15_Å": 1.96, "bonded": "C to 1 Ru (×3); O to 1 Ru (×2); Si to 3 Ru"}, "after": {"eV_against_the_top_on_the_structures_mesh": -0.37, "parting_O14–Si15_Å": 2.99, "bonded": "O to 1 Ru (×2); C to 1 Ru (×2); Si to 3 Ru"}}, "at_the_top": {"bonds_to_the_slab_Å": {"C5–Ru(s)": [2.41], "O6–Ru(s)": [2.11], "C7–Ru(s)": [2.23], "C9–Ru(s)": [2.34], "O14–Ru(s)": [2.11], "Si15–Ru(s)": [2.39, 2.41, 2.48]}, "own_bonds_Å": {"C1–C5": 1.51, "C5–O6": 1.33, "C5–C7": 1.43, "C7–C9": 1.43, "C9–C10": 1.5, "C9–O14": 1.39, "O14–Si15": 1.96, "Si15–H16": 1.5}, "bader_charge_e": -0.35, "bader_charges_e": {"C1": 0.01, "C5": 0.62, "O6": -1.06, "C7": -0.12, "C9": 0.41, "C10": 0.04, "O14": -1.18, "Si15": 1.33}, "work_function_eV": {"clean": 4.87, "with_it": 4.47}, "d_band_centre_of_the_bonded_atoms_when_clean_eV": -1.36, "largest_move_of_a_slab_atom_Å": 0.19, "wavenumbers_cm-1": "29 59 77 128 147 163 183 187 189 213 291 297 308 328 355 381 397 447 483 547 583 695 796 850 869 953 981 995 1008 1082 1173 1276 1300 1342 1355 1402 1411 1413 1421 1440 2073 2916 2920 2983 2999 3028 3038 3050"}}, "doubts": ["Some of these results are doubtful; see the notes after them."], "notes_on_the_results": {"doubts": ["SiHOC(CH3)(CHC(CH3)(O))* is 0.17 eV higher in rev-vdW-DF2 in the lowest pose found with no bond past the usual limit.", "On a rigid slab the saddle has no imaginary mode, so its lowest one is left out of the rates."]}, "run_times": ["a search for a fragment's poses with the learned potential PET-MAD (96 atoms): 944 s on 16 vCPUs (AMD EPYC).", "a search for a step's saddles with the learned potential PET-MAD, 2 runs (96 atoms): 711 to 2,925 s each on 16 vCPUs (AMD EPYC).", "rev-vdW-DF2 search for a saddle and its ends in our DFT code, with the learned potential PET-MAD choosing the steps, 4 runs (96 atoms): 867 to 6,767 s each on 16 vCPUs (AMD EPYC, Intel Xeon).", "rev-vdW-DF2 relaxation of a slab in our DFT code (80 atoms): 45 s on 16 vCPUs (AMD EPYC).", "rev-vdW-DF2 single point on a slab in our DFT code, with a search for lower electronic states, 3 runs (80 to 96 atoms): 31 to 1,635 s each on 16 vCPUs (AMD EPYC, Intel Xeon).", "r²SCAN+rVV10 single point on a slab in our DFT code, with a search for lower electronic states, 2 runs (80 to 96 atoms): 170 to 244 s each on 16 vCPUs (AMD EPYC).", "optB88-vdW single point on a slab in our DFT code, with a search for lower electronic states, 2 runs (80 to 96 atoms): 45 to 94 s each on 16 vCPUs (AMD EPYC).", "RPBE single point on a slab in our DFT code, with a search for lower electronic states, 2 runs (80 to 96 atoms): 39 to 54 s each on 16 vCPUs (AMD EPYC).", "searches for saddles and their ends with a learned potential, and not DFT (96 atoms): 42 s on one shared H100.", "rev-vdW-DF2 force constants of an adsorbate by finite differences in our DFT code, 3 runs (96 atoms): 568 to 1,742 s each on 16 vCPUs (AMD EPYC, Intel Xeon)."]}